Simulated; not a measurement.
{"formula": "TlTaCl6", "space_group": "C2/c", "property": "refractive index and optical absorption", "method": {"name": "r²SCAN+rVV10 by independent particles, moved to HSE06's gap, without excitons, local fields, phonons or spin–orbit coupling", "program": "dft", "known_error": "In our tests on 54 crystals with direct gaps over 1.2 eV, it missed the refractive index measured below the gap by 3% on average, while Abbe numbers were about a quarter too high, and absorption near the edge was often only half the measured."}, "notes": ["If p, d or f levels of Tl form a band edge, spin–orbit coupling mixes them, which can brighten a weak or forbidden transition, though not one that parity forbids, and can shrink the spread between polarisations.", "The onsets share the error of HSE06's gap. We have no test on such crystals, and in our tests on other compounds of early transition metals HSE06 was usually wider than the measured gap, mostly an edge of absorption, by 0.4 to 1.0 eV.", "In our tests on five halides of Tl or Pb, HSE06's gap with the coupling was 0.4 to 1.0 eV narrower than the measured one.", "The remaining notes are on the crystal's structure and ground state.", "The gap of a halide in r²SCAN+rVV10 is typically 25 to 35% too narrow, by our tests."], "caution": "Some of these results are doubtful; see the notes after them.", "values": {"refractive_index_at_long_wavelengths": 2.1, "electronic_permittivity": 4.4, "refractive_index_at_589_nm": 2.19, "refractive_index_at_589_nm_by_polarisation": {"along b": 2.17, "at 24° from c": 2.2, "at 13° from a": 2.22}, "birefringence_at_long_wavelengths": 0.041, "birefringence_at_589_nm": 0.055, "abbe_number": 15, "onset_of_direct_absorption_at_1_per_μm_eV": 3.87, "onset_above_band_gap_eV": 0.08, "onset_of_direct_absorption_at_10_per_μm_eV": 4.06, "direct_absorption_at_589_nm_per_μm": 0, "efficiency_of_an_ideal_solar_cell_0.5_μm_thick_by_direct_absorption_percent": 0.2}, "structure": {"cell": {"a": 11.708, "b": 6.103, "c": 11.786, "beta": 101.19}, "sites": [["Tl", "4e", 0, 0.0849, 0.25], ["Ta", "4c", 0.25, 0.25, 0], ["Cl", "8f", 0.0768, 0.4017, 0.8936], ["Cl", "8f", 0.1454, 0.0654, 0.5332], ["Cl", "8f", 0.2121, 0.4091, 0.171]], "relaxed_in": "r²SCAN+rVV10", "starting_structure": "a calculated one from the Materials Project"}, "ground_state": {"method": "r²SCAN+rVV10", "program": "dft", "energy_above_hull_meV_per_atom": 0, "magnetic_order": "none"}, "notes_on_the_results": {"notes": ["Every transition is moved up by 0.82 eV, which makes the least direct gap 3.81 eV, as in HSE06. The band gap in HSE06 is 3.79 eV, and without phonons nothing is absorbed between the two.", "The transition across r²SCAN+rVV10's least direct gap, at Γ, is weak: its Kane energy 2|p|²/m is 0.35 eV, as a mean over polarisations. That is summed over the 2 transitions within about 0.03 eV of the lowest. The first transition at that point whose mean Kane energy is 1 eV or more lies 0.25 eV higher.", "Some polarisation reaches 1 per μm at 3.82 eV, and at 3.94 eV all of them do, a spread of 0.12 eV. The first polarisation lies at 3° from a and the last nearly perpendicular to the ab plane, 81° apart.", "Up to 11 eV, the mean ε₂, smoothed by 0.1 eV, has peaks of 8.4 at 4.5 eV, 5.9 at 7.9 eV and 3.4 at 9.4 eV.", "Spin–orbit coupling, which is left out, narrows the least direct gap by 0.08 eV, and may move the onsets by as much."]}, "run_times": {"this_property": ["HSE06 single point with band energies (16 atoms, 24 k-points, bands at 5 k-points): 29 s on 16 vCPUs (Intel Xeon).", "r²SCAN+rVV10 single point with independent-particle optics (16 atoms, 50 k-points, 153 bands, k·p interpolation between the k-points): 2.2 min on 4 vCPUs (Intel Xeon).", "r²SCAN+rVV10 single point with independent-particle optics (16 atoms, 50 k-points, 1 k-point for the optics, 43 empty bands): 78 s on 4 vCPUs (Intel Xeon).", "Together these used 22 vCPU-minutes."]}}